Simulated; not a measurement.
{"material": "amorphous SiO₂/largely crystalline HfO₂ with an oxide layer of 50% Ag and 50% Sr, at 10.9×10¹⁴ cations/cm²", "family": "thinner and thicker dipole layers between amorphous silica and largely crystalline hafnia", "design": {"dopant": "Ag", "codopant": "Sr", "share": 50, "cations": 12}, "added_cations_1e14_per_cm2": {"Ag": 5.44, "Sr": 5.44}, "method": "Learned potentials made this structure. NEP89 quenched the two films, and PET-MAD relaxed them, and then, with every mass set to 25 u, melted the middle of the stack at 5000 K, held it at 3200 K for 4.5 ps, cooled it to 1400 K in 9 ps and then to 100 K, and relaxed it. r²SCAN at 500 eV (PAW, Γ point, dipole correction) then relaxed it for up to 12 steps, towards 0.12 eV/Å. Atoms tagged 0 stayed where the potentials put them, and those tagged 2 moved as one body. The undoped stacks' and crystalline oxides' values were calculated beforehand in the DFT code, with the same PAW files. A threshold shift is the vacuum step of a blank, which is the same stack with a layer of HfO₂, less this stack's. The blank's layer has as many cations as this one. What HSE06 adds to the blank is taken from a blank with eight. No cell was tested for whether bonds still join the silica to the hafnia.", "check_against_measurements": "At this dose the method failed its check. With La, Al and Y, mean shifts from the blank were 0.37 V off, where predicting no shift gives 0.29, though the three came out in the measured order. From the stack with no layer, which wasn't the check's zero, they were 0.20 V off. The measured values were interpolated or scaled from other doses, and the other elements and quantities are unchecked at this one. No measured shift was compared for Ag. Measured with Sr alone, in other stacks: the most negative of five caps of unknown dose (Kirsch et al., Applied Physics Letters, 2008), whose shifts were 0.25 to 0.6 V in size (Sivasubramani et al., VLSI Symposium 2007).", "limits": "There is no silicon channel, gate metal or fixed charge, and the layer was put at the interface by hand. The potentials have no explicit long-range electrostatics. PET-MAD's energies favour large dipoles more than r²SCAN's do, so it probably exaggerates differences between layers. The slab's free faces can set its gap. The melt's height is fixed by an assumed volume for each oxide, which the added thickness mostly repeats.", "note": "This is one small glass. Its step scatters from glass to glass by 0.6 to 1.2 V, depending on the layer, so only the mean of many is a prediction. A state's shares are as the DFT code divides it among the atoms, and another division would give other shares.", "zero_of_the_shifts": "The blank only adds HfO₂ to HfO₂, which should shift nothing, yet its vacuum step lies 0.41 ± 0.05 V from that of the stack with no layer, for an unknown cause. So the zero of these shifts is unsure by about that much, and those from the blank were mostly more negative than the measured ones.", "threshold_shift_of_all_cells_V": {"mean": -1.502, "standard_error": 0.084, "cells": 121, "mean_from_the_stack_with_no_layer": -1.075}, "r2SCAN": {"vacuum_step_hafnia_less_silica_eV": -0.149, "slab_gap_eV": 2.652, "highest_filled_state_shares": {"O": 0.55, "Si": 0.01, "Hf": 0.02, "Sr": 0.01, "Ag": 0.41}, "lowest_empty_state_shares": {"O": 0.45, "Si": 0.06, "Hf": 0.01, "Sr": 0.05, "Ag": 0.43}, "threshold_shift_V": -1.197, "largest_force_left_eV_per_angstrom": 0.647, "dopants": {"Ag": {"effective_coordination_number": 2.93, "oxygen_bond_angstrom": 2.288, "share_of_its_oxygens_on_Si": 0.73, "share_of_its_oxygens_on_Hf": 0.33}, "Sr": {"effective_coordination_number": 5.14, "oxygen_bond_angstrom": 2.495, "share_of_its_oxygens_on_Si": 0.56, "share_of_its_oxygens_on_Hf": 0.52}}, "Si_O_Si_bridges": 41, "oxygens_on_one_Si": 14, "O_O_bonds": 0}, "HSE06_on_that_structure": {"vacuum_step_hafnia_less_silica_eV": -0.222, "slab_gap_eV": 3.773}, "structure_from_the_learned_potentials": {"cell_angstrom": [10.5, 10.5, 30.0], "elements": "O Si Si Si O O O Si O O O O O O O Si O O Si Si O O Si O O Si O O Si O Si O Si O Si O O O Si O O O O O Si Si O O O Si O O O O Si O O Si O O O O O Si O Si O Si Si Si O O O O Hf O O O Hf Hf O Hf O Hf Hf O O Hf O O O O Hf O O O O Hf Hf O O O Hf O O Hf O O O O Hf O Hf Hf O O Hf Hf Hf O O O O O O O O O Hf O O Hf Hf Hf Hf O O O O Hf O O O O O O O Sr Ag Sr Ag Sr O Ag O Sr Ag O Sr O O O Ag Ag Sr", "tags": "000101011001010100111011011100010111100000010000100101010111101011000101121212111112222212121112122222221121222112121211212212111121221211222111111111111111111111111", "positions_angstrom": [[7.743, 0.365, 5.658], [9.655, 6.299, 8.276], [7.18, 1.645, 6.533], [10.209, 7.017, 11.073], [1.966, 5.513, 5.86], [2.726, 3.857, 9.848], [10.245, 7.582, 7.492], [1.908, 9.002, 10.334], [0.802, 10.106, 10.812], [6.762, 8.245, 5.463], [7.498, 1.3, 8.111], [9.398, 1.29, 10.441], [8.402, 5.485, 7.626], [6.04, 5.44, 13.095], [0.429, 5.288, 8.198], [8.097, 0.669, 11.223], [3.124, 0.401, 6.884], [3.268, 7.054, 7.622], [0.303, 9.364, 15.6], [2.553, 3.111, 11.289], [9.205, 6.583, 9.818], [9.973, 4.476, 5.906], [1.3, 5.385, 13.04], [4.767, 8.991, 14.355], [5.882, 6.712, 7.451], [8.739, 8.829, 13.231], [6.059, 7.233, 15.853], [7.398, 10.071, 10.184], [1.796, 0.036, 7.754], [5.55, 1.588, 6.333], [4.544, 6.226, 8.209], [3.223, 8.953, 11.228], [3.195, 3.532, 8.301], [0.24, 5.734, 11.855], [9.399, 4.131, 14.332], [2.009, 3.976, 12.57], [7.257, 8.354, 13.713], [1.057, 1.199, 8.649], [6.973, 10.341, 8.66], [4.412, 6.795, 5.324], [4.245, 4.676, 7.826], [9.366, 8.758, 5.472], [4.045, 2.17, 8.409], [3.942, 2.507, 11.851], [7.913, 9.271, 6.052], [8.308, 4.665, 6.229], [7.144, 5.593, 5.425], [2.264, 9.379, 8.8], [0.272, 5.032, 14.289], [2.872, 6.86, 6.044], [5.365, 10.351, 8.302], [4.828, 6.394, 9.801], [7.734, 9.245, 7.701], [6.709, 9.965, 15.749], [6.051, 6.814, 5.839], [1.306, 2.077, 11.14], [7.751, 3.126, 6.203], [7.066, 4.533, 13.939], [8.396, 3.995, 13.026], [2.531, 6.286, 13.426], [9.81, 8.671, 14.429], [1.903, 3.441, 7.289], [9.238, 7.902, 11.993], [0.908, 4.65, 6.766], [8.219, 5.062, 15.106], [6.238, 8.615, 15.034], [0.64, 10.018, 6.783], [0.274, 8.526, 6.292], [4.538, 0.976, 7.451], [0.482, 1.065, 10.194], [1.712, 7.989, 5.654], [8.59, 10.346, 12.596], [8.775, 2.332, 19.092], [2.188, 5.85, 22.855], [10.226, 2.525, 20.494], [10.162, 2.355, 22.648], [8.221, 8.103, 17.635], [2.189, 9.351, 22.858], [5.007, 2.408, 20.51], [4.864, 5.758, 20.504], [3.655, 0.998, 20.118], [10.166, 5.823, 20.397], [0.603, 9.351, 18.938], [3.655, 9.35, 24.255], [6.319, 0.607, 23.153], [7.434, 2.358, 22.856], [4.907, 5.856, 22.671], [6.319, 7.605, 23.154], [2.646, 0.146, 17.408], [4.95, 0.604, 24.628], [3.797, 4.042, 20.376], [7.765, 4.107, 24.672], [10.007, 9.108, 20.612], [6.257, 4.17, 20.997], [0.924, 4.143, 20.888], [7.432, 9.356, 22.858], [0.582, 0.587, 20.958], [3.655, 2.349, 24.255], [8.912, 2.355, 24.236], [10.204, 7.605, 24.603], [7.764, 0.608, 24.671], [10.16, 5.854, 22.648], [3.654, 5.85, 24.253], [4.906, 9.355, 22.672], [0.832, 7.519, 21.031], [4.811, 6.581, 17.296], [2.507, 7.599, 24.672], [1.637, 9.931, 14.754], [2.507, 4.1, 24.671], [4.95, 7.601, 24.628], [1.075, 0.6, 23.136], [6.171, 5.932, 18.883], [1.992, 7.893, 18.37], [1.075, 4.1, 23.133], [3.005, 9.073, 19.776], [2.506, 0.6, 24.676], [7.646, 3.984, 19.391], [8.912, 5.854, 24.236], [1.961, 0.4, 19.221], [6.018, 0.647, 21.061], [10.205, 4.102, 24.604], [8.825, 7.333, 20.653], [10.202, 0.605, 24.604], [4.95, 4.104, 24.629], [5.811, 9.111, 18.829], [4.908, 2.357, 22.672], [1.058, 2.221, 18.89], [6.014, 2.712, 18.786], [4.839, 9.549, 20.462], [3.597, 6.514, 19.081], [2.19, 2.349, 22.857], [7.378, 7.868, 19.303], [1.074, 7.601, 23.133], [8.911, 9.354, 24.236], [3.392, 9.951, 15.705], [7.434, 5.855, 22.856], [8.918, 4.114, 20.925], [9.996, 0.053, 16.271], [7.765, 7.604, 24.67], [6.319, 4.106, 23.154], [10.16, 9.355, 22.648], [0.863, 6.241, 18.652], [8.293, 9.671, 19.895], [8.877, 5.374, 18.725], [5.783, 7.646, 21.008], [0.844, 8.166, 16.551], [1.025, 7.64, 10.401], [2.346, 4.309, 18.554], [0.522, 1.276, 13.955], [6.269, 1.075, 13.972], [6.95, 6.246, 10.058], [3.919, 3.959, 14.447], [4.13, 1.262, 15.281], [5.012, 2.05, 17.049], [9.727, 2.731, 15.006], [8.01, 0.124, 17.69], [0.101, 2.228, 16.934], [3.944, 4.995, 16.651], [4.475, 7.262, 12.368], [3.515, 8.104, 16.918], [6.973, 1.676, 11.682], [6.227, 3.346, 14.615], [6.012, 3.707, 11.342], [3.915, 0.425, 11.483], [9.551, 6.498, 16.697]]}, "structure_after_r2SCAN": {"cell_angstrom": [10.5, 10.5, 30.0], "elements": "O Si Si Si O O O Si O O O O O O O Si O O Si Si O O Si O O Si O O Si O Si O Si O Si O O O Si O O O O O Si Si O O O Si O O O O Si O O Si O O O O O Si O Si O Si Si Si O O O O Hf O O O Hf Hf O Hf O Hf Hf O O Hf O O O O Hf O O O O Hf Hf O O O Hf O O Hf O O O O Hf O Hf Hf O O Hf Hf Hf O O O O O O O O O Hf O O Hf Hf Hf Hf O O O O Hf O O O O O O O Sr Ag Sr Ag Sr O Ag O Sr Ag O Sr O O O Ag Ag Sr", "tags": "000101011001010100111011011100010111100000010000100101010111101011000101121212111112222212121112122222221121222112121211212212111121221211222111111111111111111111111", "positions_angstrom": [[7.743, 0.365, 5.658], [9.655, 6.299, 8.276], [7.18, 1.645, 6.533], [10.164, 7.244, 11.027], [1.966, 5.513, 5.86], [2.654, 3.876, 9.799], [10.245, 7.582, 7.492], [1.882, 9.085, 10.343], [0.691, 10.138, 10.746], [6.762, 8.245, 5.463], [7.498, 1.3, 8.111], [9.383, 1.479, 10.257], [8.402, 5.485, 7.626], [6.544, 6.206, 12.414], [0.429, 5.288, 8.198], [8.071, 0.929, 11.062], [3.124, 0.401, 6.884], [3.268, 7.054, 7.622], [0.474, 9.73, 15.182], [2.447, 3.216, 11.263], [9.252, 6.612, 9.804], [9.973, 4.476, 5.906], [1.193, 5.54, 13.073], [4.819, 9.338, 13.987], [5.882, 6.712, 7.451], [8.82, 9.194, 12.974], [6.084, 7.641, 15.504], [7.403, 10.182, 10.19], [1.796, 0.036, 7.754], [5.55, 1.588, 6.333], [4.544, 6.226, 8.209], [3.146, 9.142, 11.291], [3.195, 3.532, 8.301], [0.01, 6.143, 12.14], [9.239, 4.337, 14.227], [1.746, 4.167, 12.376], [7.38, 8.748, 13.512], [1.057, 1.199, 8.649], [6.973, 10.341, 8.66], [4.412, 6.795, 5.324], [4.245, 4.676, 7.826], [9.366, 8.758, 5.472], [4.045, 2.17, 8.409], [3.834, 2.745, 11.928], [7.913, 9.271, 6.052], [8.308, 4.665, 6.229], [7.144, 5.593, 5.425], [2.264, 9.379, 8.8], [0.277, 4.969, 14.35], [2.872, 6.86, 6.044], [5.365, 10.351, 8.302], [4.763, 6.397, 9.793], [7.734, 9.245, 7.701], [6.685, 10.4, 15.466], [6.051, 6.814, 5.839], [1.285, 2.07, 11.159], [7.751, 3.126, 6.203], [7.121, 5.141, 13.436], [8.422, 4.212, 12.798], [2.496, 6.325, 13.476], [10.006, 8.944, 14.05], [1.903, 3.441, 7.289], [9.185, 8.35, 11.64], [0.908, 4.65, 6.766], [8.172, 5.539, 14.741], [6.28, 9.043, 14.718], [0.64, 10.018, 6.783], [0.274, 8.526, 6.292], [4.538, 0.976, 7.451], [0.45, 1.116, 10.158], [1.712, 7.989, 5.654], [8.668, 10.77, 12.483], [8.897, 2.85, 18.663], [2.281, 6.374, 22.438], [10.325, 3.039, 20.089], [10.254, 2.879, 22.232], [8.329, 8.595, 17.207], [2.282, 9.875, 22.441], [5.104, 2.915, 20.124], [4.947, 6.267, 20.116], [3.783, 1.519, 19.651], [10.228, 6.345, 20.005], [0.686, 9.865, 18.521], [3.748, 9.874, 23.839], [6.412, 1.131, 22.737], [7.528, 2.882, 22.439], [5.0, 6.38, 22.255], [6.412, 8.129, 22.737], [2.695, 0.681, 16.979], [5.043, 1.128, 24.211], [3.901, 4.547, 20.0], [7.858, 4.631, 24.256], [10.088, 9.63, 20.205], [6.357, 4.698, 20.585], [1.008, 4.662, 20.473], [7.525, 9.88, 22.442], [0.681, 1.101, 20.538], [3.748, 2.873, 23.839], [9.005, 2.879, 23.82], [10.297, 8.129, 24.186], [7.856, 1.132, 24.254], [10.253, 6.378, 22.232], [3.747, 6.374, 23.837], [5.0, 9.879, 22.256], [0.937, 8.04, 20.586], [4.838, 7.001, 16.933], [2.6, 8.123, 24.255], [1.798, 10.326, 14.365], [2.6, 4.624, 24.255], [5.043, 8.125, 24.212], [1.168, 1.124, 22.72], [6.215, 6.432, 18.464], [2.058, 8.359, 18.042], [1.168, 4.624, 22.717], [3.107, 9.602, 19.372], [2.599, 1.123, 24.26], [7.734, 4.487, 18.99], [9.005, 6.378, 23.819], [2.069, 0.893, 18.822], [6.128, 1.161, 20.644], [10.298, 4.626, 24.188], [8.913, 7.864, 20.268], [10.295, 1.128, 24.187], [5.043, 4.627, 24.213], [5.913, 9.594, 18.416], [5.001, 2.881, 22.256], [1.174, 2.73, 18.499], [6.124, 3.216, 18.404], [4.961, 10.061, 20.045], [3.641, 7.01, 18.73], [2.282, 2.872, 22.441], [7.476, 8.326, 18.872], [1.167, 8.125, 22.717], [9.004, 9.878, 23.819], [3.526, 10.367, 15.364], [7.527, 6.379, 22.44], [9.006, 4.616, 20.513], [10.094, 0.44, 15.729], [7.858, 8.128, 24.254], [6.412, 4.63, 22.738], [10.253, 9.878, 22.232], [0.902, 6.716, 18.265], [8.379, 10.16, 19.469], [8.875, 5.959, 18.353], [5.892, 8.155, 20.591], [0.96, 8.58, 16.199], [1.084, 7.666, 10.395], [2.399, 4.808, 18.23], [0.198, 1.659, 13.67], [6.766, 1.811, 13.917], [6.958, 6.328, 10.203], [3.671, 3.994, 14.381], [4.376, 1.648, 14.957], [5.167, 2.362, 16.784], [9.156, 2.916, 14.978], [8.164, 0.57, 17.28], [0.122, 2.574, 16.616], [3.956, 5.405, 16.354], [4.383, 7.423, 12.331], [3.591, 8.585, 16.582], [6.944, 1.959, 11.44], [5.99, 4.148, 13.979], [5.764, 3.866, 10.998], [3.85, 0.58, 11.856], [9.635, 6.952, 16.301]]}, "run_times": ["melt and quench of 2 cells with the learned potential PET-MAD, 64 runs (165 atoms): 2,866 to 7,043 s each on 4 vCPUs (AMD EPYC, Intel Xeon).", "r²SCAN relaxation, 124 runs (165 atoms): 115 to 1,288 s each on 16 vCPUs (AMD EPYC, Intel Xeon).", "HSE06 single point, 4 runs (165 atoms): 513 to 999 s each on 16 vCPUs (AMD EPYC, Intel Xeon)."]}